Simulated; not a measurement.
{"title": "On bare α-Al₂O₃(0001), one Al atom takes 3 OCH₃", "sort": "removal by an acid", "process": "A model of a step in thermal atomic layer etching. Materials and reagents are varied systematically, so this pair needn't be a known or workable etch.", "surface": "bare α-Al₂O₃(0001). The reacting atom is one of the top Al atoms, chosen for its low coordination. It starts with 3 O as neighbours.", "notation": "Each energy is that of its equation's right side less the left, so it's negative where energy is released. What isn't in square brackets is a gas.", "series": [{"series": "On oxides, a metal atom takes 3 OCH₃", "what_changes": "the surface", "here": "bare α-Al₂O₃(0001)"}, {"series": "On bare α-Al₂O₃(0001), one Al atom takes 3 of an anionic ligand", "what_changes": "the ligand", "here": "OCH₃"}, {"series": "On bare α-Al₂O₃(0001), one Al atom takes one OCH₃ after another", "what_changes": "their number", "here": 3}, {"series": "On oxides, a metal atom takes as many OCH₃ as its valence", "what_changes": "the surface", "here": "bare α-Al₂O₃(0001)"}], "method": {"slab": "The slab was cut from the bulk crystal, with 4 Al–O₃–Al layers, of which the lowest is held. Its back is bare and relaxed. For this record DFT relaxed all but the 35 held atoms of the slab's 140 (Al₅₆O₈₄), in a periodic cell of 12.58 by 12.58 Å at 120° (1.37 nm²) that is 27.5 Å high.", "dft": "Plane-wave PAW DFT in our DFT code, with a cutoff of 570 eV (around which the plane waves fade out), the Γ point alone, Gaussian smearing of 0.02 eV and a dipole correction. Each gas is one molecule in a box, at the same cutoff. Structures were converged on r²SCAN+rVV10's own forces, to 0.03 eV/Å unless a doubt says otherwise, by our optimiser, in which a learned potential only chooses the next point. Each energy is then a single point with a search for lower electronic states, magnetic ones included. The values in HSE06-D3(BJ), rev-vdW-DF2, RPBE and ωB97M-V are such single points on r²SCAN+rVV10's structures, and not those methods' own minima or saddles. RPBE has no dispersion term, so can put a state that dispersion binds, as it does a large adsorbed molecule, far too high.", "search": "Each changed surface was searched with the potential PET-MAD-S 1.6, learned from r²SCAN without spin, with D3(BJ) added, in 480 to 576 relaxations from random starts, short hot dynamics, ligands placed anew, hops of anions and hops of protons. Only forms in which every ligand is whole and bonded to the reacting atom, and no other metal atom has moved by over 1.6 Å, were counted. Those counts include a deeper search, from new starts and with more moves of anions, for the surface with 2 OCH₃ on its Al atom and 2 H on its O atoms, the surface with 3 OCH₃ on its Al atom and 3 H on its O atoms and the surface without its Al atom and with 3 H in its place. For the surface with 3 OCH₃ on its Al atom and 3 H on its O atoms, DFT also relaxed a form that was found from another start. The vacancy was also searched without the limit on moves, which gained 0.1 eV at most. Molecules' shapes and spins were searched with the learned potential OrbMol-v2. DFT relaxed the lowest one or few of each, and its own lowest is given. A lower form may exist.", "crystal": "The bulk crystal is Al₂O₃ in the space group R-3c, relaxed in r²SCAN+rVV10, with a 5×5×5 mesh of k-points."}, "known_errors": ["This sort missed our check against whether acetylacetone etches oxide powders continuously, a little or not at all, which tests only an order. Over 9 cases, the energy of an atom's whole removal from one flat face in r²SCAN+rVV10 put 7 of 20 like pairs (35%) in the measured order, where the mark was 75% and chance gives 50%. So these energies alone don't tell which oxides an acid etches. No other acid was tested. Split afterwards, 4 of 6 pairs of one valence were right, but only 3 of the other 14. The likely reason is that these energies lack the entropy of the gas that is used up, and so favour a metal that takes more ligands.", "A search with twice the effort and another seed led DFT to a form of one of the changed surfaces over 0.1 eV lower in 11 of 46 repeated cases (by up to 1.33 eV). Those repeats were made without any deeper search. On halides, slabs with 1.5 to 2.1 times the atoms changed 12 cases' energies by 0.076 eV on average (2.1% of their mean size), and by at most 0.22. VASP, on the same structures and where it found the same total moments, changed 26 cases' energies by 0.035 eV on average (1.3% of their mean size), and by at most 0.18. A finer k-mesh changed 24 cases' energies by 0.007 eV on average (0.2% of their mean size), and by at most 0.08.", "With two or more ligands on the atom, one search alone can miss a far lower form. ", "Molecules and crystals passed our check of the changes between like cases, against measured or tabulated enthalpies, which include the vibrations that these energies lack. r²SCAN+rVV10's mean errors, with their shares of the enthalpies' mean size, were 0.17 eV (5%) for 19 sublimations of halides, 0.10 eV (9%) for 13 gaseous dimers and adducts, 0.31 eV (33%) for 9 gas reactions that each exchange two to four F for Cl (half of it from InF₃ alone) and 0.33 eV (35%) for 4 reactions that form gaseous acetylacetonates. In the first two groups its values mostly lie above the enthalpies. On r²SCAN+rVV10's structures the four shares were 4, 8, 50 and 52% in HSE06-D3(BJ); 11, 10, 39 and 46% in rev-vdW-DF2; 43, 42, 41 and 53% in RPBE; 4, 5, 35 and 24% in ωB97M-V.", "Energies are electronic ones, extrapolated to no smearing, with no zero-point, thermal or entropy terms and no spin–orbit coupling. They hold for this slab and coverage, and the slab's size wasn't varied for this case.", "These are differences between minima. No barrier was calculated, nor any decomposition of the ligands, and each gas is the one written molecule, though some would condense or form larger ones."], "values": [{"quantity": "energy to take up the last ligand from its acid", "definition": "[the surface with 2 OCH₃ on its Al atom and 2 H on its O atoms] + CH₃OH → [the surface with 3 OCH₃ on its Al atom and 3 H on its O atoms]", "eV": {"r²SCAN+rVV10": -3.39, "HSE06-D3(BJ)": -3.34, "rev-vdW-DF2": -3.13, "RPBE": -2.46, "ωB97M-V": -3.36}, "agreement": "The 4 methods with dispersion agree on the sign, and span 0.26 eV, or 8% of r²SCAN+rVV10's value. RPBE, without dispersion, has the same sign as r²SCAN+rVV10."}, {"quantity": "energy for the atom to leave with its ligands", "definition": "[the surface with 3 OCH₃ on its Al atom and 3 H on its O atoms] → [the surface without its Al atom and with 3 H in its place] + Al(OCH₃)₃", "eV": {"r²SCAN+rVV10": 7.26, "HSE06-D3(BJ)": 7.33, "rev-vdW-DF2": 6.69, "RPBE": 5.13, "ωB97M-V": 7.21}, "agreement": "The 4 methods with dispersion agree on the sign, and span 0.64 eV, or 9% of r²SCAN+rVV10's value. RPBE, without dispersion, has the same sign as r²SCAN+rVV10."}, {"quantity": "energy of the whole removal from this site", "definition": "[the starting surface] + 3 CH₃OH → [the surface without its Al atom and with 3 H in its place] + Al(OCH₃)₃", "eV": {"r²SCAN+rVV10": -0.46, "HSE06-D3(BJ)": -0.18, "rev-vdW-DF2": -0.42, "RPBE": -0.19, "ωB97M-V": -0.37}, "agreement": "The 4 methods with dispersion agree on the sign, and span 0.28 eV, or 61% of r²SCAN+rVV10's value. RPBE, without dispersion, has the same sign as r²SCAN+rVV10."}, {"quantity": "energy of the whole removal from the bulk crystal", "definition": "[one Al atom's share of the bulk crystal] + 3 CH₃OH → Al(OCH₃)₃ + 1.5 H₂O", "eV": {"r²SCAN+rVV10": 2.46, "HSE06-D3(BJ)": 2.59, "rev-vdW-DF2": 2.15, "RPBE": 1.51, "ωB97M-V": 2.47}, "agreement": "The 4 methods with dispersion agree on the sign, and span 0.44 eV, or 18% of r²SCAN+rVV10's value. RPBE, without dispersion, has the same sign as r²SCAN+rVV10."}, {"quantity": "dimerisation energy of the product", "definition": "2 Al(OCH₃)₃ → (Al(OCH₃)₃)₂", "eV": {"r²SCAN+rVV10": -2.89, "HSE06-D3(BJ)": -2.78, "rev-vdW-DF2": -2.58, "RPBE": -1.98, "ωB97M-V": -2.81}, "agreement": "The 4 methods with dispersion agree on the sign, and span 0.31 eV, or 11% of r²SCAN+rVV10's value. RPBE, without dispersion, has the same sign as r²SCAN+rVV10."}], "notes": ["With 2 OCH₃, the Al atom has moved 3.0 Å from its site.", "With 3 OCH₃, the Al atom has moved 5.6 Å from its site."], "states": {"about": "All of these are r²SCAN+rVV10's, unless a key names another method. An atom's number is its place in the cell, and a bonded neighbour is any atom within about 1.3 times the sum of the covalent radii. A slab's gap and edges are those of the whole thin slab at its k-points, surface states and underside included, so they aren't the material's own. Where a molecule has no bound empty level, its LUMO is a state of its box. The dipole is the whole cell's, and is positive where its positive end is on top. Numbers differ from state to state. Positions are those of the reacting atom, its ligands and their bonded neighbours, or of the atoms around a vacancy, with the vacuum along +z.", "each": [{"state": "the starting surface", "formula": "Al₅₆O₈₄", "bonded_neighbours_Å": {"Al139": "O130 1.69, O126 1.69, O118 1.69"}, "bonds_that_tie_it_to_the_surface_Å": {"Al139": [1.69, 1.69, 1.69]}, "bader_charges_e": {"Al139": 2.55}, "gap_eV": {"r²SCAN+rVV10": 5.37, "HSE06-D3(BJ)": 6.18}, "band_edges_from_the_vacuum_eV": {"r²SCAN+rVV10": {"highest_filled": -6.65, "lowest_empty": -1.28}, "HSE06-D3(BJ)": {"highest_filled": -7.37, "lowest_empty": -1.19}}, "dipole_e_Å": 0.01}, {"state": "the surface with 2 OCH₃ on its Al atom and 2 H on its O atoms", "formula": "Al₅₆C₂H₈O₈₆", "other_starts_relaxed_by_dft_lie_higher_by_eV": [0.07, 0.07], "bonded_neighbours_Å": {"Al139": "O130 1.77, O123 1.80, O141 1.87, O116 1.88, O147 1.89", "H146": "O126 0.97", "H152": "O118 0.96"}, "bonds_that_tie_it_to_the_surface_Å": {"Al139": [1.77, 1.8, 1.88]}, "ligands'_bonds_to_metal_atoms_Å": ["OCH₃: O141–Al137 1.90, O141–Al139 1.87", "OCH₃: O147–Al136 1.89, O147–Al139 1.89"], "rise_from_its_starting_place_Å": 0.95, "bader_charges_e": {"Al139": 2.58, "O141": -1.44, "O147": -1.44, "sum over the ligands": -1.73}, "gap_eV": {"r²SCAN+rVV10": 5.15, "HSE06-D3(BJ)": 5.98}, "dipole_e_Å": 0.42}, {"state": "the surface with 3 OCH₃ on its Al atom and 3 H on its O atoms", "formula": "Al₅₆C₃H₁₂O₈₇", "other_starts_relaxed_by_dft_lie_higher_by_eV": [0.95, 0.99, 1.3], "bonded_neighbours_Å": {"Al139": "O154 1.90, O149 1.90, O144 1.90, O114 1.91, O128 1.91, O121 1.92", "H141": "O126 0.96", "H142": "O130 0.96", "H143": "O118 0.97"}, "bonds_that_tie_it_to_the_surface_Å": {"Al139": [1.91, 1.91, 1.92]}, "ligands'_bonds_to_metal_atoms_Å": ["OCH₃: O144–Al137 1.86, O144–Al139 1.90", "OCH₃: O149–Al135 1.86, O149–Al139 1.90", "OCH₃: O154–Al134 1.86, O154–Al139 1.90"], "rise_from_its_starting_place_Å": 1.09, "bader_charges_e": {"Al139": 2.6, "O144": -1.44, "O149": -1.44, "O154": -1.44, "sum over the ligands": -2.6}, "gap_eV": {"r²SCAN+rVV10": 5.35, "HSE06-D3(BJ)": 6.17}, "band_edges_from_the_vacuum_eV": {"r²SCAN+rVV10": {"highest_filled": -6.03, "lowest_empty": -0.68}, "HSE06-D3(BJ)": {"highest_filled": -6.8, "lowest_empty": -0.62}}, "dipole_e_Å": 0.41}, {"state": "CH₃OH", "formula": "CH₄O", "bonded_neighbours_Å": {"H1": "O2 0.96"}, "bader_charges_e": {"H1": 0.56, "O2": -1.11}}, {"state": "the surface without its Al atom and with 3 H in its place", "formula": "Al₅₅H₃O₈₄", "bonded_neighbours_Å": {"H140": "O130 0.96", "H141": "O126 0.97", "H142": "O118 0.96", "O130": "H140 0.96, Al111 1.80, Al102 1.89", "O118": "H142 0.96, Al107 1.80, Al104 1.89", "O126": "H141 0.97, Al112 1.79, Al105 1.86"}, "gap_eV": {"r²SCAN+rVV10": 5.38, "HSE06-D3(BJ)": 6.21}, "dipole_e_Å": 0.02}, {"state": "Al(OCH₃)₃", "formula": "AlC₃H₉O₃", "other_starts_relaxed_by_dft_lie_higher_by_eV": [0.07], "bonded_neighbours_Å": {"Al1": "O7 1.68, O12 1.68, O2 1.68"}, "bader_charges_e": {"Al1": 2.55, "O2": -1.43, "O7": -1.43, "O12": -1.43}, "homo_lumo_gap_eV": {"r²SCAN+rVV10": 5.85, "HSE06-D3(BJ)": 6.65}}, {"state": "H₂O", "formula": "H₂O", "bonded_neighbours_Å": {"H1": "O2 0.96"}, "bader_charges_e": {"H1": 0.57, "O2": -1.14}}, {"state": "(Al(OCH₃)₃)₂", "formula": "Al₂C₆H₁₈O₆", "other_starts_relaxed_by_dft_lie_higher_by_eV": [0.05], "bonded_neighbours_Å": {"Al1": "O2 1.69, O7 1.70, O12 1.82, O28 1.83", "Al17": "O18 1.69, O23 1.70, O28 1.82, O12 1.83"}, "bader_charges_e": {"Al1": 2.58, "Al17": 2.58, "O28": -1.47}}]}, "run_times": ["r²SCAN+rVV10 relaxation in our DFT code, with the learned potential PET-MAD choosing the steps, 10 runs (140 to 158 atoms): 36 to 248 s each on 16 vCPUs (AMD EPYC, Intel Xeon).", "r²SCAN+rVV10 single point in our DFT code, with a search for lower electronic states, 10 runs (140 to 158 atoms): 47 to 179 s each on 16 vCPUs (AMD EPYC, Intel Xeon).", "search for low forms with the learned potential PET-MAD and D3(BJ), 9 runs (142 to 158 atoms): 1,653 to 5,005 s each on 16 vCPUs (AMD EPYC, Intel Xeon).", "search for low forms with the learned potential PET-MAD and D3(BJ) (140 atoms): 2,277 s on 32 vCPUs (Intel Xeon).", "rev-vdW-DF2 single point in our DFT code, with a search for lower electronic states, 5 runs (140 to 158 atoms): 32 to 138 s each on 16 vCPUs (AMD EPYC, Intel Xeon).", "RPBE single point in our DFT code, with a search for lower electronic states, 5 runs (140 to 158 atoms): 20 to 29 s each on 16 vCPUs (AMD EPYC).", "HSE06-D3(BJ) single point in our DFT code, with a search for lower electronic states, 4 runs (140 to 152 atoms): 13 to 16 s each on one H200.", "ωB97M-V single point in our DFT code, with a search for lower electronic states, 3 runs (140 to 152 atoms): 20 to 26 s each on one H200.", "HSE06-D3(BJ) single point in our DFT code, with a search for lower electronic states (158 atoms): 15 s on one H100.", "ωB97M-V single point in our DFT code, with a search for lower electronic states, 2 runs (142 to 158 atoms): 27 to 30 s each on one H100.", "search for a molecule's low forms with the learned potential OrbMol-v2, 4 runs (3 to 31 atoms): 8 to 153 s each on 8 vCPUs (AMD EPYC, Intel Xeon).", "r²SCAN+rVV10 relaxation of a molecule in our DFT code, with the learned potential OrbMol-v2 choosing the steps, 6 runs (3 to 32 atoms): 14 to 78 s each on 16 vCPUs (AMD EPYC, Intel Xeon).", "r²SCAN+rVV10 single point of a molecule in our DFT code, with a search for lower electronic states, 4 runs (3 to 16 atoms): 32 to 109 s each on 8 vCPUs (AMD EPYC, Intel Xeon).", "rev-vdW-DF2 single point of a molecule in our DFT code, with a search for lower electronic states, 3 runs (3 to 16 atoms): 18 to 33 s each on 8 vCPUs (AMD EPYC).", "RPBE single point of a molecule in our DFT code, with a search for lower electronic states, 3 runs (3 to 16 atoms): 11 to 18 s each on 8 vCPUs (AMD EPYC).", "HSE06-D3(BJ) single point of a molecule in our DFT code, with a search for lower electronic states, 2 runs (3 to 6 atoms): 20 to 24 s each on 8 vCPUs (AMD EPYC).", "ωB97M-V single point of a molecule in our DFT code, with a search for lower electronic states, 2 runs (3 to 6 atoms): 66 to 80 s each on 8 vCPUs (AMD EPYC).", "HSE06-D3(BJ) single point of a molecule in our DFT code, with a search for lower electronic states, 2 runs (16 to 32 atoms): 13 to 18 s each on one H200.", "ωB97M-V single point of a molecule in our DFT code, with a search for lower electronic states, 2 runs (16 to 32 atoms): 21 to 26 s each on one H200.", "r²SCAN+rVV10 single point of a molecule in our DFT code, with a search for lower electronic states, 2 runs (32 atoms): 47 to 93 s each on 16 vCPUs (AMD EPYC, Intel Xeon).", "rev-vdW-DF2 single point of a molecule in our DFT code, with a search for lower electronic states (32 atoms): 29 s on 16 vCPUs (AMD EPYC).", "RPBE single point of a molecule in our DFT code, with a search for lower electronic states (32 atoms): 27 s on 16 vCPUs (AMD EPYC).", "r²SCAN+rVV10 single point of the bulk crystal in our DFT code, with a search for lower electronic states (10 atoms): 4 s on 16 vCPUs (AMD EPYC).", "rev-vdW-DF2 single point of the bulk crystal in our DFT code, with a search for lower electronic states (10 atoms): 5 s on 16 vCPUs (AMD EPYC).", "RPBE single point of the bulk crystal in our DFT code, with a search for lower electronic states (10 atoms): 4 s on 16 vCPUs (AMD EPYC).", "HSE06-D3(BJ) single point of the bulk crystal in our DFT code, with a search for lower electronic states (10 atoms): 13 s on one H200.", "ωB97M-V single point of the bulk crystal in our DFT code, with a search for lower electronic states (10 atoms): 15 s on one H200."]}